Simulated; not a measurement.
{"formula": "K6MgS4", "space_group": "P6_3mc", "property": "band gap", "method": {"name": "HSE06, without phonons or spin–orbit coupling, but for the values that name the coupling", "program": "dft", "known_error": "In our tests on 150 semiconductors to which it gave 1 to 4 eV, HSE06 missed the measured gap by 0.3 eV on average, and was up to about 1 eV too narrow in ionic ones."}, "structure": {"cell": {"a": 9.866, "c": 7.593}, "sites": [["K", "6c", 0.1466, 0.8534, 0], ["K", "6c", 0.4712, 0.5288, 0.3186], ["Mg", "2b", "1/3", "2/3", 0.7036], ["S", "2b", "1/3", "2/3", 0.0302], ["S", "6c", 0.1951, 0.8049, 0.6029]], "relaxed_in": "r²SCAN+rVV10", "starting_structure": "a calculated one from the Alexandria database"}, "values": {"band_gap_eV": 3.37, "gap_type": "direct", "valence_top_at": "Γ", "conduction_bottom_at": "Γ", "least_direct_gap_eV": 3.37, "band_gap_with_spin_orbit_eV": 3.36}, "ground_state": {"method": "r²SCAN+rVV10", "program": "dft", "energy_above_hull_meV_per_atom": 0, "band_gap_eV": 2.7, "magnetic_order": "none"}, "notes_on_the_results": {"notes": ["The gap with spin–orbit coupling is HSE06's, less the 0.01 eV that the coupling takes from the gap in r²SCAN on this structure."]}, "run_times": {"this_property": ["HSE06 single point with band energies (22 atoms, 3×3×3 k-mesh, bands at 4 k-points): 47 s on 16 vCPUs (AMD EPYC).", "r²SCAN single point, 2 runs (22 atoms): 18 s (3×3×3 k-mesh) and 23 s (80 k-points) on 4 vCPUs.", "r²SCAN single point with band energies (22 atoms, 3×3×3 k-mesh, bands at 40 k-points): 16 s on 16 vCPUs (AMD EPYC).", "r²SCAN single point with band energies (22 atoms, 3×3×3 k-mesh, bands at 3 k-points): 70 s on 4 vCPUs (Intel Xeon).", "r²SCAN+SOC single point with band energies (22 atoms, 3×3×3 k-mesh, with a search for the band edges over many further k-points): 72 s on 16 vCPUs (AMD EPYC).", "Together these used 43 vCPU-minutes.", "Of these, the runs added for a study of the band edges with spin–orbit coupling (methods run: r²SCAN, r²SCAN+SOC) used 31 vCPU-minutes.", "A calculation may also rest on runs that weren't added for it."]}}